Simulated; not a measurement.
{"material": "amorphous Al₆₂Si₂₈Zr₁₀ oxide", "nominal_atomic_percent": {"Al": 23.05, "O": 62.83, "Si": 10.41, "Zr": 3.72}, "how_its_cells_were_made": "The learned potential PET-MAD-S 1.6 cooled 6 melts of about 100 atoms (starting temperature 3400 to 4200 K) at 75 to 93 K/ps, with its pressure corrected to DFT's, to 45% of their starting temperature, and then to 300 K in a few ps. VASP, in r²SCAN+rVV10 without spin, then relaxed each glass's atoms and volume at 0 K. Springs kept the hot anions from pairing. So fast a quench leaves more disorder than a real glass has, and the composition may really crystallise or unmix.", "cell": "Number 1 of 6. One cell's values scatter about the glass's.", "atoms_in_the_cell": {"Al": 22, "O": 61, "Si": 10, "Zr": 4}, "structure": {"method": "A learned potential's quench, last relaxed in r²SCAN+rVV10 by our DFT code.", "cubic_cell_side_angstrom": 10.475, "positions_angstrom": {"Al": [[2.8, 3.24, 7.69], [6.68, 2.69, 3.6], [7.06, 7.38, 7.69], [10.24, 9.65, 2.08], [0.09, 8.49, 7.2], [2.6, 6.38, 4.36], [5.35, 9.51, 6.51], [0.33, 4.3, 1.06], [5.53, 5.64, 3.61], [5.2, 8.78, 3.88], [7.64, 7.89, 2.45], [8.14, 10.19, 8.13], [8.26, 5.3, 2.66], [0.3, 4.03, 3.98], [2.67, 4.35, 2.62], [6.95, 1.6, 0.05], [4.32, 5.07, 9.08], [1.94, 6.47, 7.76], [2.22, 6.68, 0.33], [4.48, 8.77, 0.68], [4.1, 1.36, 4.94], [5.04, 3.58, 6.14]], "O": [[1.86, 4.77, 4.26], [3.86, 5.57, 3.22], [3.61, 3.15, 1.72], [1.91, 0.18, 8.84], [0.26, 10.42, 6.78], [3.32, 1.08, 0.46], [7.65, 6.27, 1.32], [5.39, 6.69, 7.8], [5.2, 10.37, 4.97], [7.08, 9.47, 3.12], [5.32, 7.95, 5.65], [3.21, 7.72, 1.42], [8.53, 6.78, 3.69], [1.88, 8.34, 7.72], [8.85, 3.24, 7.82], [6.33, 1.56, 2.35], [6.8, 4.45, 3.16], [1.86, 5.23, 1.26], [5.19, 2.75, 4.53], [5.55, 2.56, 10.38], [3.76, 8.95, 9.63], [6.02, 7.26, 3.21], [1.15, 2.38, 7.69], [1.75, 4.7, 7.42], [7.27, 1.2, 8.79], [9.11, 8.44, 1.44], [8.49, 2.27, 0.48], [0.97, 7.81, 10.46], [7.91, 6.69, 6.35], [3.65, 2.33, 6.4], [3.37, 3.44, 9.47], [5.37, 5.33, 5.38], [4.25, 4.48, 7.45], [9.94, 5.41, 10.47], [4.83, 9.73, 2.17], [6.77, 9.16, 7.55], [9.74, 4.48, 2.56], [2.95, 6.21, 9.25], [9.24, 8.84, 8.4], [9.85, 5.26, 5.27], [8.24, 0.85, 6.69], [1.59, 9.61, 2.27], [3.1, 6.57, 6.14], [3.91, 9.99, 7.27], [9.86, 10.33, 3.64], [3.46, 8.27, 3.94], [10.06, 7.99, 5.6], [6.45, 2.95, 6.9], [0.56, 2.88, 0.06], [1.38, 7.18, 3.33], [2.88, 1.09, 3.76], [1.2, 3.09, 2.62], [6.81, 10.39, 0.53], [8.16, 2.22, 4.32], [0.13, 6.62, 7.9], [7.58, 6.81, 9.28], [0.05, 0.65, 1.14], [5.96, 7.89, 0.55], [5.52, 5.35, 10.3], [0.11, 2.86, 5.32], [9.88, 0.93, 9.07]], "Si": [[2.37, 8.29, 2.75], [7.66, 2.2, 7.52], [9.1, 6.75, 5.27], [6.58, 6.51, 0.08], [6.33, 10.46, 2.06], [4.75, 6.53, 6.32], [2.91, 9.47, 8.4], [9.93, 1.72, 0.07], [4.01, 2.54, 0.25], [0.71, 0.87, 8.05]], "Zr": [[2.08, 1.31, 2.03], [9.55, 1.08, 5.05], [10.38, 4.16, 6.98], [9.68, 7.23, 10.0]]}}, "density": {"method": "The volume that VASP's r²SCAN+rVV10 gave after the learned potential's quench.", "known_error": "It was 4% from the measured density (root mean square) in 45 oxide glasses and dense films.", "g_per_cm3": 3.2}, "thermal_conductivity": {"method": "Calculated by the harmonic theory of Allen and Feldman, in r²SCAN+rVV10 without spin, by our plane-wave PAW DFT code. That relaxed the cell's atoms again at its volume, to 0.003 eV/Å, and found its force constants by perturbation theory, at 500 eV and Γ. They were interpolated to 4×4×4 wavevectors, with the long-ranged forces of the Born charges. A mode's diffusivity sums its couplings to the others by the heat flux, and we gave that sum's delta function a Gaussian's standard deviation of 1.5 meV, which is four spacings of the lower half of the modes. The modes have Bose–Einstein statistics, and the structure is frozen at every temperature. Anharmonicity, the long free paths of sound waves, any electrons' heat and a film's interfaces are left out.", "known_error": "It usually reads low, and it failed its check on films. For about 55 bulk oxide glasses at room temperature, it gave a median 0.8 of the measured value, and 0.65 to 1.1 for eight in ten. About a quarter of those were measured as diffusivities, which we multiplied by our own heat capacities. For 19 oxide and nitride films the median was 0.8 too, but that range was 0.5 to 1.6, and it predicted the changes between one laboratory's films no better than assuming none. In–Zn and In–Ga–Zn oxides read 0.45 to 0.75, and no oxide of Hf or Zr could be checked. Other temperatures are nearly unchecked, and the cold values can be much lower still, as Si₃N₄'s was at 100 K.", "at_300_k_w_per_m_k": 1.15, "along_x_y_and_z_at_300_k_w_per_m_k": [1.15, 1.17, 1.12], "by_temperature_w_per_m_k": {"100 K": 0.492, "150 K": 0.735, "200 K": 0.916, "250 K": 1.05, "300 K": 1.15, "400 K": 1.27, "500 K": 1.35, "600 K": 1.39}}, "dielectric_response": {"method": "Perturbation theory in r²SCAN+rVV10 by our DFT code, on a shifted 2×2×2 mesh, with the ions' part from the harmonic modes at Γ. One soft mode can dominate that part in a cell.", "known_error": "These weren't themselves checked against measurements. In 356 oxide cells both constants were a median 2% above those of a method in VASP, whose static constant erred by about 25% against measured oxides. That one was 1.6 to 1.8 times too high for five of nine films with much La or Zr, and only 0.4 to 0.6 of the four highest measured constants, those of Nb₂O₅, SrTa₂O₆, LaLuO₃ and a bismuth borate.", "electronic_dielectric_constant": 2.81, "static_dielectric_constant": 11.7, "mean_born_charges_e": {"Al": 2.84, "O": -1.83, "Si": 3.18, "Zr": 4.31}}, "run_times": ["r²SCAN+rVV10 relaxation, perturbation theory with a field and Allen–Feldman sums in our DFT code (97 atoms): 344 s on 16 vCPUs (AMD EPYC)."]}